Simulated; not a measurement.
{"material": "amorphous Nb₀.₇Zr₀.₃O₂.₃₅ on InGaAs₂", "family": "amorphous insulators on silicon, germanium and other cubic channels", "design": {"channel": "InGaAs2", "host": "Nb", "guest": "Zr", "share": 0.3, "nitrogen": 0}, "what": "one periodic stack of amorphous Nb₀.₇Zr₀.₃O₂.₃₅ and InGaAs₂(001), with two interfaces", "formula": "Ga24In24Nb28Zr12As40O106", "method": "A stack is periodic, with two abrupt interfaces on InGaAs₂(001), and has no native oxide, interlayer, hydrogen or fixed charge. Both of the channel's faces end in Ga and In. The insulator has just enough extra anions to take the electrons of the faces' cut bonds. The channel is an unstrained, ordered cell of eight atoms, and not a random alloy. The insulator was melted and quenched between the faces by the learned potential PET-MAD, with every mass set to 25 u, under restraints that keep the channel whole, its back bonds free of anions, the anions apart and the film unpolarised. Then r²SCAN relaxed it for up to about eight steps at one k-point, with the channel's inner planes held, and lined up the two sides by the potentials at their atoms. The insulator's edges are medians over 6 cells of the glass alone, which PET-MAD quenched and r²SCAN relaxed. They are from PBE0 with 1/ε∞ of exact exchange, in one snapshot of PET-MAD's zero-point and 300 K vibrations. The channel's edges are HSE06's at r²SCAN's lattice, with the valence edge raised as spin–orbit coupling raises r²SCAN's. The code is our DFT code, but for the channel's lattice and spin–orbit shift and the glass's ε∞, which are VASP's.", "check_against_measurements": {"summary": "This method failed its check, against internal photoemission from one group on 12 channels and photoemission from seven groups on silicon. Between channels, a change in the insulator's conduction edge over the channel's valence edge was 0.68 eV off (root mean square), where 0.5 was allowed and predicting no change gives 0.70. A change of insulator was 0.69 eV off for electrons, against 0.64, and 0.87 for holes, against 0.92. Without silica, both were about twice as far off as predicting no change. Against internal photoemission, the conduction edges of insulators other than silica lay 0.5 eV too low on silicon, on average, and 0.5 eV too high on germanium. Barriers for holes were 0.7 eV too high on average, and Al₂O₃'s and HfO₂'s on silicon 0.9 to 2.3 eV too high. Nine of the alloy channels weren't compared, SiGe among them. The channel's gap, which the barrier for electrons subtracts, is unchecked, as are the density, the permittivity and the bonds.", "properties": {}}, "caveats": ["The potential feels no long-range field, and it sets where the ions near the interface end up, and so the interface's dipole. Melting eight pairs again in r²SCAN moved their mean barriers by up to 0.7 eV, and the standard errors leave that out.", "A stack has a gap if r²SCAN gives it over 0.3 eV at its one k-point. The others are averaged in, and the mean is unsound if they are the majority.", "By our own rule, a cell is partly crystallised if its cations' strongest Bragg peak is over half a perfect crystal's. Glassy ones have 0.15 to 0.4 of it, and some lie between.", "The hybrid's gaps of these glasses can miss those of real films by about 2 eV either way. Silica's is 9.9 eV against a measured 8.9 (Afanas'ev and Stesmans, 2000)."], "this_stack": {"electron_barrier_ev": 1.585, "hole_barrier_ev": 3.21, "r2scan_gap_at_one_k_point_ev": 1.401}, "mean_of_all_stacks": {"electron_barrier_ev": 1.512, "hole_barrier_ev": 3.283, "percent_with_a_gap": 100.0}, "partly_crystallised": false, "strongest_bragg_peak_of_the_cations": 0.258, "mean_atom_of_the_channel_faces": {"bonds_to_insulator_anions": 2.25, "bonds_to_insulator_cations": 0.062, "bonds_along_the_face": 0.0, "share_with_under_four_bonds": 0.0}, "largest_force_left_ev_angstrom": 0.428, "quench_ps": 14.1, "structure_from_learned_potential": {"lattice_angstrom": [[11.782, 0.0, 0.0], [0.0, 11.782, 0.0], [0.0, 0.0, 36.044]], "sites_fractional": [["Ga", 0.991, 0.0102, 0.402], ["In", 0.2257, 0.197, 0.4112], ["Ga", 0.0379, 0.5112, 0.4021], ["In", 0.244, 0.7711, 0.4102], ["Ga", 0.4773, 0.9651, 0.4097], ["In", 0.6904, 0.2478, 0.4194], ["Ga", 0.4998, 0.5335, 0.4127], ["In", 0.7728, 0.7748, 0.4019], ["As", 0.123, 0.3564, 0.366], ["As", 0.3893, 0.118, 0.3693], ["As", 0.1037, 0.8733, 0.3651], ["As", 0.384, 0.6439, 0.3685], ["As", 0.5944, 0.3803, 0.3713], ["As", 0.8711, 0.1489, 0.3697], ["As", 0.611, 0.8726, 0.3645], ["As", 0.8932, 0.6219, 0.3685], ["Ga", 0.9947, 0.248, 0.326], ["In", 0.2489, 0.9982, 0.3274], ["Ga", 0.9996, 0.748, 0.3247], ["In", 0.2545, 0.501, 0.3288], ["Ga", 0.4952, 0.2498, 0.3274], ["In", 0.755, 0.0081, 0.328], ["Ga", 0.5006, 0.7494, 0.3247], ["In", 0.7449, 0.4927, 0.3295], ["As", 0.1151, 0.125, 0.286], ["As", 0.385, 0.375, 0.286], ["As", 0.1151, 0.625, 0.286], ["As", 0.385, 0.875, 0.286], ["As", 0.6151, 0.125, 0.286], ["As", 0.885, 0.375, 0.286], ["As", 0.6151, 0.625, 0.286], ["As", 0.885, 0.875, 0.286], ["Ga", 0.0, 0.0, 0.2451], ["In", 0.25, 0.25, 0.2451], ["Ga", 0.0, 0.5, 0.2451], ["In", 0.25, 0.75, 0.2451], ["Ga", 0.5, 0.0, 0.2451], ["In", 0.75, 0.25, 0.2451], ["Ga", 0.5, 0.5, 0.2451], ["In", 0.75, 0.75, 0.2451], ["As", 0.1151, 0.375, 0.2043], ["As", 0.385, 0.125, 0.2043], ["As", 0.1151, 0.875, 0.2043], ["As", 0.385, 0.625, 0.2043], ["As", 0.6151, 0.375, 0.2043], ["As", 0.885, 0.125, 0.2043], ["As", 0.6151, 0.875, 0.2043], ["As", 0.885, 0.625, 0.2043], ["Ga", 0.0, 0.25, 0.1634], ["In", 0.25, 0.0, 0.1634], ["Ga", 0.0, 0.75, 0.1634], ["In", 0.25, 0.5, 0.1634], ["Ga", 0.5, 0.25, 0.1634], ["In", 0.75, 0.0, 0.1634], ["Ga", 0.5, 0.75, 0.1634], ["In", 0.75, 0.5, 0.1634], ["As", 0.1151, 0.125, 0.1226], ["As", 0.385, 0.375, 0.1226], ["As", 0.1151, 0.625, 0.1226], ["As", 0.385, 0.875, 0.1226], ["As", 0.6151, 0.125, 0.1226], ["As", 0.885, 0.375, 0.1226], ["As", 0.6151, 0.625, 0.1226], ["As", 0.885, 0.875, 0.1226], ["Ga", 0.0059, 0.9988, 0.0827], ["In", 0.2594, 0.2352, 0.0812], ["Ga", 0.9991, 0.5036, 0.0836], ["In", 0.2518, 0.7498, 0.0807], ["Ga", 0.5014, 0.0008, 0.0808], ["In", 0.7466, 0.2532, 0.0811], ["Ga", 0.5038, 0.499, 0.0826], ["In", 0.7453, 0.7535, 0.0815], ["As", 0.1144, 0.3692, 0.0459], ["As", 0.3892, 0.1167, 0.0353], ["As", 0.1234, 0.8831, 0.0415], ["As", 0.3972, 0.6235, 0.0405], ["As", 0.6106, 0.3781, 0.0395], ["As", 0.8899, 0.127, 0.043], ["As", 0.5995, 0.8651, 0.0397], ["As", 0.8885, 0.6292, 0.0437], ["Ga", 0.9807, 0.2747, 0.0053], ["In", 0.2782, 0.9625, 0.9931], ["Ga", 0.9927, 0.7671, 0.0054], ["In", 0.2728, 0.4669, 0.0106], ["Ga", 0.4877, 0.2649, 0.9963], ["In", 0.7551, 0.986, 0.0112], ["Ga", 0.5235, 0.7027, 0.9906], ["In", 0.7482, 0.5135, 0.0038], ["O", 0.5422, 0.6554, 0.6293], ["Nb", 0.4406, 0.1994, 0.4879], ["O", 0.7922, 0.9615, 0.5086], ["Nb", 0.0891, 0.1336, 0.9319], ["O", 0.0982, 0.0373, 0.5043], ["O", 0.9815, 0.4264, 0.8979], ["Zr", 0.2074, 0.6943, 0.9434], ["Nb", 0.2157, 0.975, 0.4732], ["O", 0.8009, 0.4154, 0.5229], ["O", 0.9094, 0.105, 0.5707], ["O", 0.5951, 0.2035, 0.8718], ["O", 0.3295, 0.2788, 0.8428], ["O", 0.1911, 0.9965, 0.6031], ["O", 0.3475, 0.9091, 0.4307], ["O", 0.2038, 0.4958, 0.5072], ["O", 0.0038, 0.3466, 0.7963], ["O", 0.1646, 0.836, 0.4599], ["O", 0.618, 0.0646, 0.7261], ["O", 0.5252, 0.7816, 0.9452], ["Nb", 0.0855, 0.8774, 0.8662], ["O", 0.3823, 0.5355, 0.8327], ["O", 0.5676, 0.6662, 0.7927], ["O", 0.2219, 0.493, 0.5855], ["O", 0.8108, 0.3652, 0.4377], ["O", 0.059, 0.696, 0.9665], ["O", 0.4283, 0.8313, 0.5952], ["O", 0.0659, 0.2446, 0.8537], ["O", 0.7049, 0.0603, 0.8027], ["O", 0.5731, 0.2122, 0.9588], ["O", 0.615, 0.613, 0.5221], ["Zr", 0.6963, 0.9362, 0.6937], ["O", 0.3132, 0.6611, 0.6387], ["Nb", 0.724, 0.3654, 0.5637], ["Nb", 0.5722, 0.0738, 0.7751], ["O", 0.7685, 0.9946, 0.6437], ["O", 0.808, 0.8041, 0.6736], ["O", 0.7901, 0.0219, 0.8829], ["O", 0.5143, 0.2094, 0.792], ["O", 0.8634, 0.9302, 0.4246], ["O", 0.6559, 0.4909, 0.588], ["O", 0.1693, 0.5917, 0.4205], ["O", 0.2475, 0.5303, 0.9584], ["O", 0.6645, 0.7609, 0.5768], ["Nb", 0.8771, 0.3814, 0.9345], ["O", 0.7434, 0.817, 0.9226], ["O", 0.948, 0.0627, 0.9314], ["O", 0.3855, 0.3691, 0.9748], ["Zr", 0.6614, 0.1431, 0.9201], ["Nb", 0.8146, 0.9854, 0.8354], ["O", 0.9244, 0.0902, 0.8164], ["Nb", 0.0339, 0.4043, 0.8468], ["O", 0.306, 0.9455, 0.516], ["O", 0.1201, 0.0619, 0.4291], ["O", 0.3377, 0.0476, 0.8549], ["O", 0.1722, 0.9098, 0.8247], ["Nb", 0.8966, 0.8802, 0.6408], ["O", 0.9199, 0.515, 0.8324], ["Nb", 0.9721, 0.107, 0.6968], ["O", 0.1977, 0.7832, 0.8914], ["Nb", 0.5776, 0.6287, 0.5801], ["Nb", 0.7719, 0.8558, 0.5515], ["O", 0.3825, 0.5153, 0.4477], ["O", 0.5378, 0.2596, 0.454], ["Zr", 0.3133, 0.9303, 0.5705], ["O", 0.5915, 0.9932, 0.4439], ["O", 0.8301, 0.3094, 0.5953], ["Zr", 0.3479, 0.8986, 0.8238], ["O", 0.9779, 0.0295, 0.6417], ["O", 0.2949, 0.8843, 0.6631], ["Nb", 0.0316, 0.1904, 0.7955], ["O", 0.4554, 0.3972, 0.8932], ["O", 0.8875, 0.8723, 0.9846], ["O", 0.7707, 0.1318, 0.4539], ["O", 0.7125, 0.7945, 0.4567], ["O", 0.7436, 0.0334, 0.9564], ["Nb", 0.3966, 0.4808, 0.9309], ["O", 0.9767, 0.8515, 0.9086], ["Zr", 0.4396, 0.7891, 0.6472], ["Nb", 0.8953, 0.4081, 0.4758], ["O", 0.1148, 0.0267, 0.8852], ["O", 0.5975, 0.4328, 0.8269], ["O", 0.6543, 0.9738, 0.5632], ["Zr", 0.6827, 0.6616, 0.9238], ["O", 0.8697, 0.3783, 0.9895], ["O", 0.3093, 0.7372, 0.8135], ["Nb", 0.5301, 0.5709, 0.8344], ["O", 0.5211, 0.0964, 0.5143], ["O", 0.8278, 0.6868, 0.7926], ["O", 0.1501, 0.073, 0.9725], ["O", 0.1637, 0.4835, 0.8446], ["Nb", 0.8588, 0.9218, 0.9343], ["O", 0.0503, 0.8287, 0.6531], ["Nb", 0.7436, 0.9807, 0.4597], ["O", 0.8834, 0.8459, 0.5895], ["Zr", 0.8346, 0.1454, 0.6188], ["O", 0.5813, 0.6319, 0.8785], ["O", 0.1771, 0.1407, 0.8036], ["O", 0.0166, 0.2709, 0.9539], ["O", 0.8157, 0.6603, 0.8798], ["O", 0.4689, 0.9572, 0.7874], ["O", 0.9281, 0.8643, 0.838], ["O", 0.7922, 0.2695, 0.9161], ["Nb", 0.7032, 0.6474, 0.4813], ["O", 0.8712, 0.0013, 0.7111], ["Nb", 0.2346, 0.1646, 0.8565], ["O", 0.2941, 0.7884, 0.9759], ["O", 0.9534, 0.2707, 0.4973], ["O", 0.134, 0.2584, 0.5527], ["O", 0.2152, 0.2099, 0.9071], ["Nb", 0.4613, 0.8998, 0.9157], ["O", 0.8001, 0.7408, 0.5204], ["O", 0.6935, 0.8469, 0.7444], ["O", 0.2367, 0.3307, 0.4496], ["O", 0.0651, 0.6951, 0.847], ["O", 0.7775, 0.51, 0.9391], ["O", 0.7032, 0.857, 0.8268], ["O", 0.3214, 0.1199, 0.4633], ["Nb", 0.6922, 0.7644, 0.7863], ["O", 0.1317, 0.0556, 0.6898], ["O", 0.8951, 0.2132, 0.6684], ["O", 0.4259, 0.8385, 0.8687], ["O", 0.6171, 0.5889, 0.4405], ["O", 0.0083, 0.1756, 0.7439], ["Zr", 0.5006, 0.2972, 0.8432], ["O", 0.4236, 0.6039, 0.5643], ["O", 0.5131, 0.5633, 0.9498], ["O", 0.6756, 0.6644, 0.9829], ["Nb", 0.5733, 0.1049, 0.5692], ["Nb", 0.2873, 0.6398, 0.5897], ["O", 0.6165, 0.2622, 0.5477], ["O", 0.2228, 0.7688, 0.5705], ["Nb", 0.2318, 0.4829, 0.4563], ["Zr", 0.2442, 0.6396, 0.8513], ["O", 0.5546, 0.8702, 0.6762], ["Zr", 0.0159, 0.1571, 0.532], ["O", 0.3193, 0.6025, 0.9012], ["O", 0.8369, 0.5676, 0.4739], ["Nb", 0.1574, 0.9494, 0.6516], ["O", 0.4276, 0.0656, 0.5832], ["O", 0.3566, 0.9824, 0.9409], ["O", 0.032, 0.4558, 0.4517], ["Zr", 0.2416, 0.3793, 0.5449], ["Nb", 0.9066, 0.6701, 0.8403], ["O", 0.5709, 0.0007, 0.9061], ["O", 0.378, 0.3043, 0.5231], ["O", 0.6611, 0.157, 0.6093]]}, "structure_after_r2scan": {"lattice_angstrom": [[11.782, 0.0, 0.0], [0.0, 11.782, 0.0], [0.0, 0.0, 36.044]], "sites_fractional": [["Ga", 0.988, 0.0106, 0.4012], ["In", 0.2207, 0.2035, 0.4104], ["Ga", 0.0332, 0.517, 0.4033], ["In", 0.2375, 0.7729, 0.4107], ["Ga", 0.474, 0.9654, 0.4099], ["In", 0.6923, 0.2458, 0.4206], ["Ga", 0.4921, 0.5295, 0.4096], ["In", 0.7715, 0.7752, 0.4004], ["As", 0.1171, 0.3606, 0.3663], ["As", 0.388, 0.1219, 0.37], ["As", 0.1018, 0.8744, 0.3644], ["As", 0.379, 0.6469, 0.3676], ["As", 0.5949, 0.3773, 0.3713], ["As", 0.8677, 0.1499, 0.3697], ["As", 0.6076, 0.8721, 0.3643], ["As", 0.8913, 0.6232, 0.3677], ["Ga", 0.9934, 0.248, 0.326], ["In", 0.2502, 0.9996, 0.3279], ["Ga", 0.9993, 0.748, 0.3243], ["In", 0.2528, 0.5003, 0.329], ["Ga", 0.4954, 0.2486, 0.3274], ["In", 0.753, 0.0072, 0.3282], ["Ga", 0.4992, 0.7483, 0.3244], ["In", 0.7434, 0.4913, 0.3296], ["As", 0.1151, 0.125, 0.286], ["As", 0.385, 0.375, 0.286], ["As", 0.1151, 0.625, 0.286], ["As", 0.385, 0.875, 0.286], ["As", 0.6151, 0.125, 0.286], ["As", 0.885, 0.375, 0.286], ["As", 0.6151, 0.625, 0.286], ["As", 0.885, 0.875, 0.286], ["Ga", 0.0, 0.0, 0.2451], ["In", 0.25, 0.25, 0.2451], ["Ga", 0.0, 0.5, 0.2451], ["In", 0.25, 0.75, 0.2451], ["Ga", 0.5, 0.0, 0.2451], ["In", 0.75, 0.25, 0.2451], ["Ga", 0.5, 0.5, 0.2451], ["In", 0.75, 0.75, 0.2451], ["As", 0.1151, 0.375, 0.2043], ["As", 0.385, 0.125, 0.2043], ["As", 0.1151, 0.875, 0.2043], ["As", 0.385, 0.625, 0.2043], ["As", 0.6151, 0.375, 0.2043], ["As", 0.885, 0.125, 0.2043], ["As", 0.6151, 0.875, 0.2043], ["As", 0.885, 0.625, 0.2043], ["Ga", 0.0, 0.25, 0.1634], ["In", 0.25, 0.0, 0.1634], ["Ga", 0.0, 0.75, 0.1634], ["In", 0.25, 0.5, 0.1634], ["Ga", 0.5, 0.25, 0.1634], ["In", 0.75, 0.0, 0.1634], ["Ga", 0.5, 0.75, 0.1634], ["In", 0.75, 0.5, 0.1634], ["As", 0.1151, 0.125, 0.1226], ["As", 0.385, 0.375, 0.1226], ["As", 0.1151, 0.625, 0.1226], ["As", 0.385, 0.875, 0.1226], ["As", 0.6151, 0.125, 0.1226], ["As", 0.885, 0.375, 0.1226], ["As", 0.6151, 0.625, 0.1226], ["As", 0.885, 0.875, 0.1226], ["Ga", 0.0062, 0.999, 0.082], ["In", 0.2553, 0.2394, 0.0815], ["Ga", 0.0004, 0.5018, 0.0829], ["In", 0.2534, 0.7479, 0.0807], ["Ga", 0.497, 0.0028, 0.0811], ["In", 0.7484, 0.2508, 0.081], ["Ga", 0.5054, 0.4975, 0.0823], ["In", 0.7504, 0.7489, 0.0821], ["As", 0.1123, 0.3695, 0.0429], ["As", 0.3814, 0.1159, 0.0369], ["As", 0.1196, 0.8765, 0.0406], ["As", 0.4046, 0.6283, 0.0403], ["As", 0.608, 0.3695, 0.0393], ["As", 0.893, 0.1292, 0.0408], ["As", 0.6109, 0.8707, 0.0405], ["As", 0.8876, 0.6242, 0.0421], ["Ga", 0.9787, 0.2761, 0.0005], ["In", 0.266, 0.9663, 0.993], ["Ga", 0.9876, 0.7636, 0.003], ["In", 0.2796, 0.47, 0.0124], ["Ga", 0.4828, 0.2541, 0.9956], ["In", 0.7621, 0.9892, 0.007], ["Ga", 0.5468, 0.7199, 0.9958], ["In", 0.7469, 0.5014, 0.0038], ["O", 0.5204, 0.6556, 0.6237], ["Nb", 0.4327, 0.2106, 0.487], ["O", 0.7851, 0.9431, 0.5077], ["Nb", 0.0718, 0.118, 0.9263], ["O", 0.1018, 0.0535, 0.504], ["O", 0.962, 0.4007, 0.8901], ["Zr", 0.2052, 0.6886, 0.9396], ["Nb", 0.2089, 0.984, 0.4716], ["O", 0.804, 0.4076, 0.5263], ["O", 0.905, 0.1463, 0.5706], ["O", 0.5734, 0.1987, 0.8691], ["O", 0.3087, 0.2625, 0.8345], ["O", 0.1515, 0.0219, 0.5853], ["O", 0.3429, 0.9098, 0.4299], ["O", 0.2069, 0.5096, 0.5068], ["O", 0.9872, 0.3214, 0.7892], ["O", 0.1534, 0.8464, 0.4586], ["O", 0.6027, 0.054, 0.7254], ["O", 0.5232, 0.7698, 0.9478], ["Nb", 0.0701, 0.8549, 0.8606], ["O", 0.3636, 0.4965, 0.8312], ["O", 0.5576, 0.6468, 0.7836], ["O", 0.1723, 0.5199, 0.5846], ["O", 0.8198, 0.3502, 0.4414], ["O", 0.0629, 0.6938, 0.966], ["O", 0.3974, 0.7828, 0.5809], ["O", 0.0507, 0.2239, 0.8468], ["O", 0.6891, 0.0496, 0.8022], ["O", 0.5649, 0.2008, 0.9575], ["O", 0.5747, 0.6294, 0.5169], ["Zr", 0.6675, 0.9317, 0.6888], ["O", 0.288, 0.6753, 0.6381], ["Nb", 0.7079, 0.3743, 0.5648], ["Nb", 0.5564, 0.065, 0.7748], ["O", 0.751, 0.9966, 0.6423], ["O", 0.7775, 0.7978, 0.6683], ["O", 0.7723, 0.9952, 0.8788], ["O", 0.5006, 0.201, 0.7906], ["O", 0.8603, 0.9281, 0.4232], ["O", 0.6226, 0.5051, 0.5783], ["O", 0.1654, 0.5979, 0.4201], ["O", 0.254, 0.5346, 0.9607], ["O", 0.6251, 0.7713, 0.5717], ["Nb", 0.8603, 0.3654, 0.9285], ["O", 0.735, 0.7922, 0.9205], ["O", 0.9336, 0.0471, 0.9238], ["O", 0.3827, 0.3639, 0.9763], ["Zr", 0.6383, 0.1284, 0.9161], ["Nb", 0.7978, 0.9634, 0.8313], ["O", 0.9087, 0.0668, 0.8118], ["Nb", 0.0151, 0.3842, 0.8389], ["O", 0.3016, 0.9438, 0.5136], ["O", 0.116, 0.0664, 0.4274], ["O", 0.3293, 0.0368, 0.8511], ["O", 0.1795, 0.8688, 0.8222], ["Nb", 0.8769, 0.8807, 0.6413], ["O", 0.9045, 0.4961, 0.8241], ["Nb", 0.9686, 0.0966, 0.6901], ["O", 0.1713, 0.7527, 0.8873], ["Nb", 0.5329, 0.636, 0.5714], ["Nb", 0.7527, 0.8454, 0.5511], ["O", 0.3759, 0.5107, 0.4445], ["O", 0.5384, 0.2603, 0.4537], ["Zr", 0.2931, 0.9269, 0.5671], ["O", 0.5901, 0.9861, 0.4442], ["O", 0.7899, 0.325, 0.6043], ["Zr", 0.3493, 0.8797, 0.8279], ["O", 0.9599, 0.0352, 0.6331], ["O", 0.2797, 0.9077, 0.633], ["Nb", 0.0172, 0.1646, 0.7913], ["O", 0.4178, 0.3621, 0.893], ["O", 0.882, 0.865, 0.9809], ["O", 0.7693, 0.127, 0.4557], ["O", 0.7129, 0.7868, 0.4552], ["O", 0.7333, 0.0188, 0.9517], ["Nb", 0.3852, 0.4625, 0.9293], ["O", 0.9628, 0.8353, 0.9036], ["Zr", 0.4222, 0.7866, 0.6373], ["Nb", 0.8978, 0.4067, 0.479], ["O", 0.1016, 0.0035, 0.878], ["O", 0.5772, 0.4367, 0.8267], ["O", 0.6583, 0.9861, 0.5615], ["Zr", 0.6636, 0.6383, 0.9178], ["O", 0.8658, 0.3774, 0.9839], ["O", 0.3469, 0.7059, 0.8207], ["Nb", 0.499, 0.573, 0.8285], ["O", 0.5023, 0.1064, 0.5161], ["O", 0.8196, 0.6732, 0.7834], ["O", 0.1339, 0.0544, 0.9663], ["O", 0.1443, 0.4633, 0.8369], ["Nb", 0.8437, 0.9032, 0.9296], ["O", 0.0387, 0.8402, 0.6458], ["Nb", 0.7421, 0.9763, 0.4592], ["O", 0.8608, 0.8434, 0.59], ["Zr", 0.8142, 0.1537, 0.6174], ["O", 0.5575, 0.6376, 0.871], ["O", 0.1603, 0.108, 0.799], ["O", 0.0045, 0.2565, 0.9494], ["O", 0.7968, 0.6449, 0.8707], ["O", 0.4629, 0.9432, 0.7891], ["O", 0.9184, 0.8449, 0.8319], ["O", 0.7761, 0.2488, 0.9133], ["Nb", 0.6875, 0.6448, 0.4793], ["O", 0.8833, 0.9712, 0.6991], ["Nb", 0.2205, 0.1479, 0.8506], ["O", 0.2964, 0.809, 0.9614], ["O", 0.9756, 0.2825, 0.5014], ["O", 0.1578, 0.281, 0.5554], ["O", 0.1968, 0.1921, 0.901], ["Nb", 0.4433, 0.8933, 0.9248], ["O", 0.7791, 0.7233, 0.5224], ["O", 0.6764, 0.833, 0.737], ["O", 0.2245, 0.3334, 0.45], ["O", 0.051, 0.6724, 0.8392], ["O", 0.7633, 0.4928, 0.9296], ["O", 0.691, 0.8367, 0.8191], ["O", 0.3171, 0.1259, 0.4619], ["Nb", 0.6804, 0.7452, 0.7779], ["O", 0.1279, 0.066, 0.6757], ["O", 0.8763, 0.2045, 0.6686], ["O", 0.384, 0.837, 0.8805], ["O", 0.6071, 0.5873, 0.4378], ["O", 0.0003, 0.1447, 0.7394], ["Zr", 0.4786, 0.299, 0.8411], ["O", 0.3787, 0.5645, 0.5643], ["O", 0.5153, 0.5372, 0.9361], ["O", 0.6704, 0.6393, 0.9785], ["Nb", 0.5606, 0.1013, 0.5696], ["Nb", 0.2528, 0.654, 0.5886], ["O", 0.61, 0.2628, 0.5501], ["O", 0.1824, 0.7814, 0.5699], ["Nb", 0.2258, 0.4856, 0.456], ["Zr", 0.2302, 0.6145, 0.8482], ["O", 0.526, 0.8769, 0.6693], ["Zr", 0.0388, 0.1733, 0.5381], ["O", 0.2947, 0.5751, 0.8977], ["O", 0.8162, 0.5568, 0.4744], ["Nb", 0.1314, 0.9677, 0.6344], ["O", 0.4226, 0.0358, 0.5839], ["O", 0.3791, 0.0106, 0.9512], ["O", 0.0276, 0.4684, 0.4532], ["Zr", 0.2564, 0.4124, 0.5481], ["Nb", 0.892, 0.6516, 0.8321], ["O", 0.5559, 0.9801, 0.9047], ["O", 0.3779, 0.3238, 0.5195], ["O", 0.6364, 0.1544, 0.6114]]}, "definitions": "The barrier for holes is the channel's valence edge less the insulator's, and that for electrons is the insulator's conduction edge less the channel's. By our own rule, the glass's valence edge passes over one filled level for every 20 anions, which in oxides usually puts it 0.2 to 0.7 eV under the highest, and with nitrogen can put it further. Its conduction edge passes over up to as many empty levels that are spread over fewer than ten atoms.", "run_times": ["r²SCAN and HSE06 on the channel's crystal in our DFT code (8 atoms): 279 s on 16 vCPUs (AMD EPYC).", "melt, quench and vibrations of the glass with PET-MAD, 6 runs (97 atoms): 950 to 1,126 s each on 4 vCPUs (Intel Xeon).", "r²SCAN relaxation of the glass in our DFT code, 6 runs (97 atoms): 210 to 1,498 s each on 16 vCPUs (AMD EPYC, Intel Xeon).", "levels of the glass in our DFT code, once with HSE06 and twice with dielectric-dependent PBE0, 6 runs (97 atoms): 181 to 534 s each on 16 vCPUs (AMD EPYC, Intel Xeon).", "melt and quench of the insulator on the channel with PET-MAD, 10 runs (234 atoms): 508 to 1,313 s each on 16 vCPUs (AMD EPYC, Intel Xeon).", "r²SCAN relaxation of the stack in our DFT code, 10 runs (234 atoms): 307 to 776 s each on 16 vCPUs (AMD EPYC, Intel Xeon)."]}